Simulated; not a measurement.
{"formula": "SbAsTeSe2", "space_group": "R3m", "property": "effective masses", "method": {"name": "r²SCAN+rVV10 without spin–orbit coupling or phonons, as the bare bands' conductivity masses, averaged over each edge's carriers at 300 K", "program": "The DFT code and BoltzTraP2 26.3.1", "known_error": "In our tests against HSE06 with spin–orbit coupling, r²SCAN's mean masses were 8% off for the electrons of 12 semiconductors and 13% off for the holes of nine, which were mostly too light."}, "notes": ["A carrier's mass is the harmonic mean over directions.", "The distance to the next band is the least at one k-point, among the states within 0.1 eV of the edge.", "Spin–orbit coupling on its heavy atoms can change the masses markedly.", "The remaining notes are on the crystal's structure and ground state.", "The ground state's two gaps alone don't show whether spin–orbit coupling has inverted the bands.", "Without spin–orbit coupling, a narrow gap in r²SCAN+rVV10 of a compound of Sb, Te, Hg or Tl can be too wide as well as too narrow.", "With spin–orbit coupling a gap in r²SCAN+rVV10 is usually too narrow, unless the bands are inverted, so it needn't be nearer the real one than the gap without."], "caution": "Some of these results are doubtful; see the notes after them.", "structure": {"cell": {"a": 3.994, "c": 29.117}, "sites": [["Sb", "3a", 0, 0, 0], ["As", "3a", 0, 0, 0.2115], ["Te", "3a", 0, 0, 0.8235], ["Se", "3a", 0, 0, 0.3875], ["Se", "3a", 0, 0, 0.6035]], "relaxed_in": "r²SCAN+rVV10", "starting_structure": "a calculated one, made by putting other elements into a structure from the Materials Project or the Crystallography Open Database and relaxing it with the learned potential PET-OMat"}, "values": {"electron_mass_mₑ": 0.14, "electron_masses_by_direction_mₑ": {"in the ab plane": 0.12, "along c": 0.21}, "electron_density_of_states_mass_mₑ": 0.12, "effective_density_of_conduction_states_at_300_K_per_cm3": 1.1e+18, "conduction_bottom_at": "Γ", "distance_to_the_next_conduction_band_eV": 0.47, "hole_mass_mₑ": 0.25, "hole_masses_by_direction_mₑ": {"in the ab plane": 0.27, "along c": 0.22}, "hole_density_of_states_mass_mₑ": 0.25, "effective_density_of_valence_states_at_300_K_per_cm3": 3.1e+18, "valence_top_at": "Γ", "distance_to_the_next_valence_band_eV": 1.33}, "ground_state": {"method": "r²SCAN+rVV10", "program": "dft", "energy_above_hull_meV_per_atom": 6, "magnetic_order": "none"}, "notes_on_the_results": {"notes": ["Spin–orbit coupling may invert these bands, which would make these masses false."]}, "run_times": {"this_property": ["r²SCAN+rVV10 single point with band energies, 2 runs (5 atoms, 200 k-points): 12 s (bands at 49 k-points) and 24 s (bands at 186 k-points) on 4 vCPUs (AMD EPYC).", "r²SCAN+rVV10 single point with band energies, 4 runs (5 atoms, 200 k-points): from 5 s to 10 s (both of those: bands at 320 k-points) on 16 vCPUs (AMD EPYC), summing to 34 s.", "BoltzTraP2, band interpolation and Boltzmann transport (5 atoms, 2 bands, 728 irreducible k-points): 31 s on 4 vCPUs (AMD EPYC).", "Together these used 14 vCPU-minutes."]}}